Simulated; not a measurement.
{"material": "amorphous SiO₂/largely crystalline HfO₂ with an oxide layer of 50% B and 50% Ce", "family": "dipole layers between amorphous silica and largely crystalline hafnia", "design": {"dopant": "B", "codopant": "Ce", "share": 50}, "added_cations_1e14_per_cm2": {"B": 3.63, "Ce": 3.63}, "method": "Learned potentials made this structure. NEP89 quenched the two films, and PET-MAD relaxed them, and then, with every mass set to 25 u, melted the middle of the stack at 5000 K, held it at 3200 K for 4.5 ps, cooled it to 1400 K in 9 ps and then to 100 K, and relaxed it. r²SCAN at 500 eV (PAW, Γ point, dipole correction) then relaxed it for up to 12 steps, towards 0.12 eV/Å. Atoms tagged 0 stayed where the potentials put them, and those tagged 2 moved as one body. The undoped stacks' and crystalline oxides' values were calculated beforehand in the DFT code, with the same PAW files. A threshold shift is the vacuum step of a blank, which is the same stack with a layer of HfO₂, less this stack's.", "check_against_measurements": "This method missed its check: for six elements, differences between mean shifts were 0.32 V off, where 0.25 was allowed and predicting no change gives 0.44. That supports a large change's direction, and not its size. The other quantities are unchecked. No measured shift was compared for B. No measured shift was compared for Ce.", "limits": "There is no silicon channel, gate metal or fixed charge, and the layer was put at the interface by hand. The potentials have no explicit long-range electrostatics. PET-MAD's energies favour large dipoles more than r²SCAN's do, so it probably exaggerates differences between layers. The slab's free faces can set its gap. The melt's height is fixed by an assumed volume for each oxide, which the added thickness mostly repeats.", "note": "This is one small glass. Its step scatters from glass to glass by 0.6 to 1.2 V, depending on the layer, so only the mean of many is a prediction. A state's shares are as the DFT code divides it among the atoms, and another division would give other shares.", "zero_of_the_shifts": "The blank only adds HfO₂ to HfO₂, which should shift nothing, yet its vacuum step lies 0.26 ± 0.05 V from that of the stack with no layer, for an unknown cause. So the zero of these shifts is unsure by about that much, and those from the blank were mostly more negative than the measured ones.", "threshold_shift_of_all_cells_V": {"mean": -0.518, "standard_error": 0.064, "cells": 124, "mean_from_the_stack_with_no_layer": -0.257}, "r2SCAN": {"vacuum_step_hafnia_less_silica_eV": -0.546, "slab_gap_eV": 1.463, "highest_filled_state_shares": {"Si": 0.0, "O": 0.9, "Hf": 0.03, "Ce": 0.05, "B": 0.02}, "lowest_empty_state_shares": {"Si": 0.0, "O": 0.03, "Hf": 0.0, "Ce": 0.96, "B": 0.0}, "threshold_shift_V": -1.055, "largest_force_left_eV_per_angstrom": 1.719, "dopants": {"B": {"effective_coordination_number": 2.96, "oxygen_bond_angstrom": 1.372, "share_of_its_oxygens_on_Si": 0.33, "share_of_its_oxygens_on_Hf": 0.33}, "Ce": {"effective_coordination_number": 4.68, "oxygen_bond_angstrom": 2.195, "share_of_its_oxygens_on_Si": 0.41, "share_of_its_oxygens_on_Hf": 0.35}}, "Si_O_Si_bridges": 42, "oxygens_on_one_Si": 12, "O_O_bonds": 0}, "structure_from_the_learned_potentials": {"cell_angstrom": [10.5, 10.5, 29.0], "elements": "Si Si Si Si O Si O O O O O O O O Si O Si O O O O Si Si O Si O Si Si O Si O Si O O Si O O Si Si O Si O O O Si O Si O O O O O O O O Si O O O Si O O O O O O Si O O O Si O O O O Hf Hf Hf O O Hf O Hf O Hf O O Hf O O Hf Hf O O Hf Hf O O Hf Hf O O O O Hf O O Hf O Hf O O Hf O O O O O O O Hf O O O O Hf Hf O O O O O Hf Hf O O O O O O O O Hf Hf O Ce O B B O O O B O Ce O O O Ce O O O O O B Ce", "tags": "1011010101001010100110011001000000101001000111001101111100101101010111101222222221111221111221211111112211122121212122121112112122111222121222221111111111111111111111", "positions_angstrom": [[4.636, 10.455, 14.002], [0.029, 0.477, 6.244], [5.741, 2.087, 12.002], [1.933, 0.468, 9.888], [0.359, 4.674, 5.605], [9.381, 2.897, 11.015], [9.82, 3.483, 7.627], [6.82, 1.038, 11.385], [0.684, 6.24, 7.815], [3.239, 10.008, 10.259], [0.181, 1.954, 5.593], [3.672, 9.9, 7.897], [9.512, 7.662, 10.034], [10.15, 7.222, 5.616], [4.394, 3.888, 9.586], [7.643, 7.976, 5.694], [10.192, 6.409, 9.149], [6.54, 6.491, 7.492], [8.519, 3.264, 5.324], [5.811, 10.238, 9.457], [2.583, 0.367, 18.367], [5.299, 6.483, 8.504], [2.772, 0.63, 7.295], [4.595, 4.452, 16.269], [7.099, 10.27, 10.455], [7.267, 3.893, 7.547], [9.726, 9.904, 8.765], [1.454, 4.468, 10.708], [4.418, 3.445, 7.996], [9.18, 8.419, 6.121], [9.658, 9.838, 5.445], [4.358, 3.107, 6.426], [4.987, 6.878, 5.414], [2.139, 1.494, 8.523], [8.32, 7.581, 11.29], [1.559, 10.446, 6.453], [3.127, 10.17, 14.641], [0.732, 6.16, 6.185], [6.57, 6.749, 5.904], [4.915, 7.888, 9.331], [3.713, 6.039, 6.076], [9.44, 8.628, 7.74], [3.912, 6.239, 7.68], [4.991, 2.885, 10.748], [4.416, 9.467, 9.256], [9.31, 7.63, 12.548], [8.556, 4.02, 8.502], [9.779, 0.637, 7.689], [4.708, 1.258, 12.965], [7.313, 8.906, 11.286], [2.232, 6.563, 5.683], [0.242, 3.46, 10.328], [5.273, 5.295, 9.631], [4.99, 5.851, 13.414], [8.289, 3.134, 9.834], [2.186, 9.316, 15.65], [7.074, 5.351, 5.254], [8.817, 5.601, 8.825], [8.978, 3.698, 12.397], [9.993, 3.36, 6.016], [0.773, 5.93, 10.303], [9.635, 1.378, 11.5], [3.708, 4.437, 5.728], [0.675, 9.928, 9.541], [3.584, 1.677, 6.337], [8.48, 2.945, 14.564], [7.146, 3.866, 5.922], [2.834, 4.196, 9.927], [1.67, 1.282, 11.246], [8.447, 10.341, 9.6], [0.481, 0.917, 12.347], [5.812, 2.971, 5.692], [8.818, 2.697, 17.74], [0.821, 6.66, 23.694], [7.824, 6.659, 23.686], [4.324, 0.041, 22.216], [6.073, 2.705, 23.316], [7.824, 0.042, 22.218], [6.074, 4.176, 21.924], [9.576, 6.704, 21.731], [9.573, 2.705, 23.323], [6.077, 3.144, 18.154], [4.31, 9.623, 18.36], [2.659, 3.204, 18.006], [0.835, 9.714, 18.28], [6.075, 6.703, 21.731], [9.574, 4.176, 21.932], [4.386, 4.315, 18.372], [9.665, 0.374, 18.088], [4.377, 5.545, 20.099], [7.971, 9.463, 18.341], [7.824, 5.29, 22.213], [7.82, 3.853, 23.744], [0.852, 5.586, 20.027], [0.824, 5.292, 22.219], [7.736, 4.294, 18.531], [4.266, 2.81, 19.882], [7.731, 0.308, 19.89], [1.006, 4.494, 17.835], [2.406, 1.909, 19.596], [0.595, 2.937, 19.373], [1.07, 5.809, 16.178], [2.57, 1.456, 21.734], [2.572, 9.429, 21.932], [9.47, 1.763, 19.605], [0.718, 0.396, 20.074], [0.513, 1.815, 13.704], [0.822, 0.043, 22.219], [6.075, 1.453, 21.733], [6.1, 7.036, 19.597], [2.57, 6.707, 21.735], [6.131, 8.582, 18.1], [4.324, 5.291, 22.215], [6.167, 5.662, 18.176], [4.325, 6.658, 23.689], [5.515, 0.428, 15.32], [9.573, 9.427, 21.927], [4.324, 3.85, 23.742], [7.786, 2.896, 20.044], [6.074, 9.425, 21.927], [6.004, 1.73, 19.617], [4.552, 0.222, 20.069], [7.87, 5.588, 20.114], [0.823, 1.41, 23.694], [9.544, 5.357, 18.147], [9.645, 6.862, 19.534], [2.573, 2.704, 23.319], [1.628, 4.457, 12.287], [7.822, 9.101, 23.744], [0.82, 9.102, 23.744], [0.889, 10.143, 16.216], [2.919, 3.674, 14.58], [2.589, 6.793, 19.694], [2.572, 7.955, 23.32], [4.324, 9.1, 23.743], [0.824, 3.853, 23.746], [2.936, 8.809, 17.028], [7.824, 1.41, 23.693], [9.613, 8.338, 18.012], [4.323, 1.408, 23.688], [2.574, 4.177, 21.93], [9.573, 1.456, 21.737], [6.074, 7.953, 23.316], [9.572, 7.954, 23.317], [7.902, 8.036, 19.828], [9.523, 1.572, 16.017], [5.641, 0.608, 17.707], [6.256, 0.408, 16.446], [1.06, 6.67, 15.146], [5.152, 9.119, 13.301], [0.491, 6.192, 13.985], [1.62, 7.938, 14.938], [8.004, 3.212, 13.318], [1.083, 8.107, 19.488], [0.929, 7.761, 12.286], [6.702, 3.045, 12.91], [0.533, 9.865, 12.67], [0.455, 3.179, 16.279], [0.714, 3.978, 14.15], [2.825, 7.512, 11.933], [2.723, 5.672, 18.098], [4.19, 8.056, 19.619], [7.226, 6.434, 11.303], [7.591, 0.094, 16.491], [3.792, 4.093, 15.377], [5.196, 7.169, 12.184]]}, "structure_after_r2SCAN": {"cell_angstrom": [10.5, 10.5, 29.0], "elements": "Si Si Si Si O Si O O O O O O O O Si O Si O O O O Si Si O Si O Si Si O Si O Si O O Si O O Si Si O Si O O O Si O Si O O O O O O O O Si O O O Si O O O O O O Si O O O Si O O O O Hf Hf Hf O O Hf O Hf O Hf O O Hf O O Hf Hf O O Hf Hf O O Hf Hf O O O O Hf O O Hf O Hf O O Hf O O O O O O O Hf O O O O Hf Hf O O O O O Hf Hf O O O O O O O O Hf Hf O Ce O B B O O O B O Ce O O O Ce O O O O O B Ce", "tags": "1011010101001010100110011001000000101001000111001101111100101101010111101222222221111221111221211111112211122121212122121112112122111222121222221111111111111111111111", "positions_angstrom": [[4.872, 10.676, 13.934], [0.029, 0.477, 6.244], [5.828, 2.238, 11.904], [1.928, 0.516, 9.886], [0.359, 4.674, 5.605], [9.434, 3.03, 11.023], [9.82, 3.483, 7.627], [6.908, 1.155, 11.335], [0.684, 6.24, 7.815], [3.182, 9.985, 10.263], [0.181, 1.954, 5.593], [3.672, 9.9, 7.897], [9.457, 7.686, 10.0], [10.15, 7.222, 5.616], [4.397, 3.949, 9.536], [7.643, 7.976, 5.694], [10.179, 6.436, 9.146], [6.54, 6.491, 7.492], [8.519, 3.264, 5.324], [5.757, 10.285, 9.53], [2.997, 0.945, 18.011], [5.299, 6.483, 8.504], [2.772, 0.63, 7.295], [5.153, 5.121, 16.012], [7.1, 10.332, 10.456], [7.267, 3.893, 7.547], [9.726, 9.904, 8.765], [1.526, 4.584, 10.586], [4.418, 3.445, 7.996], [9.18, 8.419, 6.121], [9.658, 9.838, 5.445], [4.358, 3.107, 6.426], [4.987, 6.878, 5.414], [2.139, 1.494, 8.523], [8.404, 7.69, 11.373], [1.559, 10.446, 6.453], [3.384, 10.459, 14.54], [0.732, 6.16, 6.185], [6.57, 6.749, 5.904], [4.942, 7.906, 9.311], [3.713, 6.039, 6.076], [9.44, 8.628, 7.74], [3.912, 6.239, 7.68], [4.98, 2.942, 10.674], [4.396, 9.469, 9.273], [9.505, 7.935, 12.504], [8.556, 4.02, 8.502], [9.779, 0.637, 7.689], [4.814, 1.414, 12.861], [7.3, 8.95, 11.269], [2.232, 6.563, 5.683], [0.263, 3.613, 10.291], [5.33, 5.315, 9.628], [4.964, 6.103, 13.854], [8.323, 3.139, 9.832], [2.386, 9.653, 15.51], [7.074, 5.351, 5.254], [8.817, 5.601, 8.825], [8.998, 3.886, 12.325], [9.993, 3.36, 6.016], [0.814, 6.062, 10.3], [9.74, 1.525, 11.535], [3.708, 4.437, 5.728], [0.657, 9.958, 9.589], [3.584, 1.677, 6.337], [8.403, 3.039, 14.466], [7.146, 3.866, 5.922], [2.828, 4.318, 9.685], [1.755, 1.451, 11.177], [8.44, 10.358, 9.582], [0.627, 1.155, 12.362], [5.812, 2.971, 5.692], [9.235, 3.208, 17.474], [1.266, 7.23, 23.391], [8.269, 7.23, 23.384], [4.769, 0.611, 21.913], [6.518, 3.276, 23.014], [8.268, 0.613, 21.915], [6.518, 4.746, 21.621], [10.021, 7.275, 21.428], [10.018, 3.275, 23.02], [6.543, 3.704, 17.851], [4.68, 10.188, 18.082], [3.116, 3.749, 17.733], [1.269, 10.213, 18.07], [6.52, 7.274, 21.428], [10.019, 4.746, 21.63], [4.843, 4.886, 17.986], [10.066, 0.884, 17.836], [4.815, 6.134, 19.773], [8.394, 9.986, 18.103], [8.269, 5.861, 21.911], [8.264, 4.423, 23.441], [1.3, 6.103, 19.715], [1.269, 5.863, 21.916], [8.185, 4.86, 18.244], [4.734, 3.382, 19.573], [8.166, 0.864, 19.618], [1.456, 4.991, 17.663], [2.897, 2.448, 19.3], [1.05, 3.455, 19.128], [1.488, 6.105, 15.867], [3.015, 2.027, 21.431], [3.017, 9.999, 21.63], [9.902, 2.312, 19.314], [1.181, 0.935, 19.784], [0.684, 2.112, 13.668], [1.266, 0.613, 21.917], [6.52, 2.023, 21.431], [6.504, 7.602, 19.309], [3.015, 7.277, 21.433], [6.528, 9.154, 17.844], [4.768, 5.862, 21.912], [6.658, 6.25, 17.899], [4.77, 7.228, 23.386], [5.812, 0.657, 15.185], [10.018, 9.998, 21.625], [4.769, 4.421, 23.439], [8.232, 3.462, 19.764], [6.519, 9.995, 21.624], [6.444, 2.317, 19.317], [4.922, 0.807, 19.748], [8.324, 6.143, 19.826], [1.268, 1.981, 23.392], [9.985, 5.89, 17.857], [10.07, 7.397, 19.258], [3.018, 3.275, 23.017], [2.012, 4.45, 12.084], [8.267, 9.672, 23.441], [1.265, 9.673, 23.442], [1.127, 10.562, 15.97], [3.623, 4.184, 14.459], [3.026, 7.352, 19.385], [3.017, 8.526, 23.018], [4.769, 9.67, 23.44], [1.269, 4.423, 23.444], [3.056, 9.218, 16.966], [8.269, 1.98, 23.39], [10.034, 8.859, 17.763], [4.768, 1.979, 23.386], [3.018, 4.748, 21.628], [10.018, 2.026, 21.434], [6.519, 8.524, 23.014], [10.017, 8.524, 23.014], [8.319, 8.588, 19.567], [9.86, 1.998, 15.764], [6.074, 1.152, 17.442], [6.648, 0.832, 16.215], [1.44, 6.976, 14.851], [5.38, 9.307, 13.273], [1.025, 6.439, 13.648], [1.866, 8.295, 14.753], [8.033, 3.405, 13.219], [1.459, 8.636, 19.306], [1.156, 8.058, 12.134], [6.723, 3.286, 12.752], [0.784, 10.108, 12.691], [0.889, 3.545, 16.136], [1.665, 4.234, 14.176], [3.167, 7.608, 11.873], [3.129, 6.225, 17.794], [4.59, 8.651, 19.34], [7.315, 6.532, 11.592], [7.98, 0.525, 16.202], [4.63, 5.074, 14.788], [5.295, 7.362, 12.29]]}, "run_times": ["melt and quench of 2 cells with the learned potential PET-MAD, 64 runs (166 atoms): 3,548 to 6,232 s each on 4 vCPUs (AMD EPYC, Intel Xeon).", "r²SCAN relaxation, 127 runs (166 atoms): 503 to 9,206 s each on 16 vCPUs (AMD EPYC, Intel Xeon).", "HSE06 single point, 4 runs (166 atoms): 653 to 1,732 s each on 16 vCPUs (AMD EPYC, Intel Xeon)."]}